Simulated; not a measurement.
{"formula": "YbFe2O4", "space_group": "P2/m", "property": "the elastic constants, and the bulk, shear and Young's moduli, in HSE06+D3", "method": {"name": "small strains in HSE06, starting from the crystal as relaxed in HSE06+D3", "program": "dft", "run_in": "HSE06+D3", "as_run": ["The DFT code strained the relaxed crystal in HSE06+D3. Its stresses aren't corrected for its coarse k-mesh, since we make no such correction for a magnetic insulator."], "by_quantity": ["bulk modulus, isotropic Poisson's ratio, isotropic shear modulus, isotropic Young's modulus: HSE06+D3; near a switch in D3", "elastic constant C₁₁, elastic constant C₁₂, elastic constant C₁₃, elastic constant C₃₃, elastic constant C₄₄, elastic constant C₆₆: HSE06+D3; near a switch in D3; in the listed cell's axes, as a mean over any domains of the calculated P2/m structure"], "in_general": "The crystal is relaxed in HSE06, with D3 dispersion if its ground state is in HSE06+D3 or has layers, chains or molecules, and strained slightly along each independent direction, in its magnetic order. Each cell's atoms are relaxed on a coarse k-mesh, and r²SCAN's change of stress on a fine one corrects for that, except in magnetic, correlated or nearly gapless insulators. The moduli are Hill's means at 0 K. The DFT code relaxes the crystal and each strained cell's atoms, and gives the stresses. Our own scripts combine them and fit the constants."}, "notes": ["The DFT code strained the relaxed crystal in HSE06+D3. Its stresses aren't corrected for its coarse k-mesh, since we make no such correction for a magnetic insulator."], "caution": "Some of these results are doubtful; see the notes after them.", "structure": {"cell": {"a": 5.961, "b": 3.406, "c": 8.592, "beta": 104.2}, "sites": [["Yb", "1a", 0, 0, 0], ["Yb", "1e", 0.5, 0.5, 0], ["Fe", "2m", 0.2097, 0, 0.6425], ["Fe", "2n", 0.287, 0.5, 0.3603], ["O", "2m", 0.1342, 0, 0.378], ["O", "2m", 0.2883, 0, 0.8809], ["O", "2n", 0.2106, 0.5, 0.1283], ["O", "2n", 0.386, 0.5, 0.6109]], "relaxed_in": "HSE06+D3", "starting_structure": "a measured one from the Crystallography Open Database"}, "values": {"bulk_modulus_in_HSE06+D3_in_GPa": "167 (near a switch in D3)", "shear_modulus_in_HSE06+D3_in_GPa": "59 (near a switch in D3)", "Young's_modulus_in_HSE06+D3_in_GPa": "159 (near a switch in D3)"}, "notes_on_the_results": {"notes": ["Elastic constants in GPa (atoms relaxed under strains of about 1%, x along a and y in the plane of a and b): C₁₁ = 268, C₁₂ = 135, C₁₃ = 130, C₂₂ = 261, C₂₃ = 123, C₃₃ = 212, C₄₄ = 56.3, C₅₅ = 73.3, C₆₆ = 54.0, C₁₅ = 3.8, C₂₅ = −1.8, C₃₅ = 5.7, C₄₆ = −9.2.", "A polycrystal, by Hill's mean: bulk modulus 167 GPa, shear modulus 59.3 GPa, Young's modulus 159 GPa, Poisson's ratio 0.34."], "on_the_method": {"caveats": ["D3's coefficients change steeply with this crystal's size, which may have given it a false cell, energy, modulus or magnetic order."]}}, "run_times": {"this_calculation": ["HSE06+D3 relaxation in a fixed cell for the elastic constants, 9 runs (14 atoms, 72 k-points, spin-polarised): from 28 min to 2.0 h (both of those: 7 steps) on 16 vCPUs, summing to 8.6 h."]}}